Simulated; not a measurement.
{"series": "Ti on C's site in 4H-SiC, at each charge, as a scatterer of heat", "what_changes": "the charge", "about": "These values are gathered from the members' own records, and the series may have further members that aren't given here. A pair of members is compared in the methods that have both. The methods disagree on it if two put it in opposite orders, each by more than any stated margin, and it's otherwise too close to tell if one is within that margin. Signs are counted likewise. A percentage is null where the mean size is within the margin. Agreement between methods doesn't show that they're right.", "quantities": [{"quantity": "the thermal resistivity that 1e20 defects per cm³ add at 300 K, in m K/kW", "methods_and_checks": ["Each value is from VASP's force constants in that method, our T-matrix for one defect, and phono3py's Boltzmann equation, with our own sum over the three lowest branches. HSE06 and PBEsol take part of their force constants from r²SCAN, so the three aren't independent. Scattering by free carriers is left out, and for dopants that give them the measured added resistivity is typically four times r²SCAN's. For other impurities r²SCAN's is typically off by a factor of 1.6, either way. Both missed our pass mark of 1.5. Defects nearly always lower the conductivity, so the tally of signs says little here."], "members": [{"member": "a charge of +2", "note": "It's at 2b (0.3333, 0.6667, 0.4381). In r²SCAN the guest has moved 1.6 Å off the site of the C that it replaces, so it isn't a plain substitution, and is more like an interstitial beside a vacancy.", "r²SCAN": 4.44, "HSE06": 4.32, "PBEsol": 4.95}, {"member": "a charge of +1", "note": "It's at 2b (0.3333, 0.6667, 0.4381). In r²SCAN the guest has moved 1.5 Å off the site of the C that it replaces, so it isn't a plain substitution, and is more like an interstitial beside a vacancy.", "r²SCAN": 4.31, "HSE06": 4.09, "PBEsol": 4.81}], "agreement": {"all methods": {"on_each_member's_sign": {"agree": 2, "disagree": 0}, "on_each_pair's_order": {"agree": 1, "disagree": 0}}, "HSE06 against r²SCAN": {"on_each_member's_sign": {"agree": 2, "disagree": 0}, "on_each_pair's_order": {"agree": 1, "disagree": 0}, "mean_difference": -0.17, "mean_absolute_difference_as_percent_of_the_mean_size": 3.9, "mean_absolute_difference_in_changes_between_members_as_percent_of_their_mean_size": 76.9}, "PBEsol against r²SCAN": {"on_each_member's_sign": {"agree": 2, "disagree": 0}, "on_each_pair's_order": {"agree": 1, "disagree": 0}, "mean_difference": 0.505, "mean_absolute_difference_as_percent_of_the_mean_size": 11.5, "mean_absolute_difference_in_changes_between_members_as_percent_of_their_mean_size": 7.7}}}, {"quantity": "the fall in the conductivity, as a mean over directions, at 300 K with 1e20 defects per cm³, in per cent", "methods_and_checks": ["Each value is from VASP's force constants in that method, our T-matrix for one defect, and phono3py's Boltzmann equation, with our own sum over the three lowest branches. HSE06 and PBEsol take part of their force constants from r²SCAN, so the three aren't independent. Scattering by free carriers is left out, and for dopants that give them the measured added resistivity is typically four times r²SCAN's. For other impurities r²SCAN's is typically off by a factor of 1.6, either way. Both missed our pass mark of 1.5. Defects nearly always lower the conductivity, so the tally of signs says little here."], "members": [{"member": "a charge of +2", "note": "It's at 2b (0.3333, 0.6667, 0.4381). In r²SCAN the guest has moved 1.6 Å off the site of the C that it replaces, so it isn't a plain substitution, and is more like an interstitial beside a vacancy.", "r²SCAN": 64.7, "HSE06": 66.2, "PBEsol": 67.3}, {"member": "a charge of +1", "note": "It's at 2b (0.3333, 0.6667, 0.4381). In r²SCAN the guest has moved 1.5 Å off the site of the C that it replaces, so it isn't a plain substitution, and is more like an interstitial beside a vacancy.", "r²SCAN": 64.0, "HSE06": 65.0, "PBEsol": 66.6}], "agreement": {"margin": 1.0, "all methods": {"on_each_member's_sign": {"agree": 2, "disagree": 0}, "on_each_pair's_order": {"agree": 0, "disagree": 0, "too_close_to_tell": 1}}, "HSE06 against r²SCAN": {"on_each_member's_sign": {"agree": 2, "disagree": 0}, "on_each_pair's_order": {"agree": 0, "disagree": 0, "too_close_to_tell": 1}, "mean_difference": 1.25, "mean_absolute_difference_as_percent_of_the_mean_size": 1.9, "mean_absolute_difference_in_changes_between_members_as_percent_of_their_mean_size": null}, "PBEsol against r²SCAN": {"on_each_member's_sign": {"agree": 2, "disagree": 0}, "on_each_pair's_order": {"agree": 0, "disagree": 0, "too_close_to_tell": 1}, "mean_difference": 2.6, "mean_absolute_difference_as_percent_of_the_mean_size": 4.0, "mean_absolute_difference_in_changes_between_members_as_percent_of_their_mean_size": null}}}, {"quantity": "the guest's mean stiffness against being moved alone, as a change in per cent from that of the atom that it replaces", "methods_and_checks": ["Each value is from VASP's force constants in that method, our T-matrix for one defect, and phono3py's Boltzmann equation, with our own sum over the three lowest branches. HSE06 and PBEsol take part of their force constants from r²SCAN, so the three aren't independent. Scattering by free carriers is left out, and for dopants that give them the measured added resistivity is typically four times r²SCAN's. For other impurities r²SCAN's is typically off by a factor of 1.6, either way. Both missed our pass mark of 1.5."], "members": [{"member": "a charge of +2", "note": "It's at 2b (0.3333, 0.6667, 0.4381). In r²SCAN the guest has moved 1.6 Å off the site of the C that it replaces, so it isn't a plain substitution, and is more like an interstitial beside a vacancy.", "r²SCAN": 5.0, "HSE06": 5.0, "PBEsol": 6.0}, {"member": "a charge of +1", "note": "It's at 2b (0.3333, 0.6667, 0.4381). In r²SCAN the guest has moved 1.5 Å off the site of the C that it replaces, so it isn't a plain substitution, and is more like an interstitial beside a vacancy.", "r²SCAN": 5.0, "HSE06": 5.0, "PBEsol": 5.0}], "agreement": {"margin": 2.0, "all methods": {"on_each_member's_sign": {"agree": 2, "disagree": 0}, "on_each_pair's_order": {"agree": 0, "disagree": 0, "too_close_to_tell": 1}}, "HSE06 against r²SCAN": {"on_each_member's_sign": {"agree": 2, "disagree": 0}, "on_each_pair's_order": {"agree": 0, "disagree": 0, "too_close_to_tell": 1}, "mean_difference": 0.0, "mean_absolute_difference_as_percent_of_the_mean_size": 0.0, "mean_absolute_difference_in_changes_between_members_as_percent_of_their_mean_size": null}, "PBEsol against r²SCAN": {"on_each_member's_sign": {"agree": 2, "disagree": 0}, "on_each_pair's_order": {"agree": 0, "disagree": 0, "too_close_to_tell": 1}, "mean_difference": 0.5, "mean_absolute_difference_as_percent_of_the_mean_size": 10.0, "mean_absolute_difference_in_changes_between_members_as_percent_of_their_mean_size": null}}}]}